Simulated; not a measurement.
{"formula": "AlVO4", "space_group": "C2/m", "property": "point defect", "of": {"defect": "Al on V's site"}, "method": {"name": "DD-RSH-CAM supercell at one k-point, with the atoms held where r²SCAN left them after a search in PBEsol, and corrected for its size", "program": "VASP 6.6.1, with our DFT code for the band gap and the permittivities, and pydefect 0.10.1 for the correction"}, "notes": ["Charges from +2 to −2 were calculated, in a supercell of 96 atoms whose images lie 9.6 Å apart. There, at one mean-value k-point, away from Γ, VASP relaxed 19 defect structures with PBEsol, and then, with r²SCAN, the best at each charge that the defect held. A relaxation stops, often at its first step in the second functional, once it is predicted to gain under 4 meV more in the first or 8 meV in the second, and that gain is counted. One that runs out of steps may have up to 50 meV left. The size correction (after Kumagai and Oba) uses a static permittivity of 11 to 32 by axis.", "Only the nearest neighbours are listed, so longer bonds may be left out.", "The remaining notes are on the crystal's structure and ground state.", "In our tests on thirteen oxides of pentavalent V, the gap in r²SCAN was from 13% narrower than the measured one to 30% wider, and more often wider."], "caution": "Some of these results are doubtful; see the notes after them.", "structure": {"cell": {"a": 11.665, "b": 3.601, "c": 6.372, "beta": 107.87}, "sites": [["Al", "4i", 0.2053, 0, 0.3179], ["V", "4i", 0.1012, 0, 0.7386], ["O", "4i", 0.0515, 0, 0.3465], ["O", "4i", 0.1405, 0, 0.0088], ["O", "4i", 0.2616, 0, 0.6476], ["O", "4i", 0.3667, 0, 0.3027]], "relaxed_in": "r²SCAN", "starting_structure": "a calculated one from the Alexandria database"}, "values": {"host_band_gap_eV": 5.07, "stable_charges": [1, -1, -2], "further_charges_may_be_stable": true, "transition_levels": [{"charges": "+1/-1", "above_valence_band_eV": 2.41, "below_conduction_band_eV": 2.66}, {"charges": "-1/-2", "above_valence_band_eV": 3.51, "below_conduction_band_eV": 1.56}]}, "ground_state": {"method": "r²SCAN", "program": "our DFT code", "energy_above_hull_meV_per_atom": 11, "magnetic_order": "none"}, "notes_on_the_results": {"notes": ["VASP then ran DD-RSH-CAM on five of the defect's structures and on the perfect cell, with the atoms held. Those are the states that were stable in r²SCAN or might become so, and the hybrid hasn't tested any other charge. The valence-band top is the perfect cell's highest level, moved by r²SCAN's step from its k-point to the true top, and the gap of 5.1 eV is DD-RSH-CAM's by our DFT code. DD-RSH-CAM's share of exact exchange falls from 100% at short range to 21% at long range, which is the inverse of the crystal's electronic permittivity, and is half way between at 0.3 Å. Where a band edge is made of d levels whose shell isn't full, DD-RSH-CAM's gap can be far too wide: by 1 to 3 eV in the monoxides from MnO to NiO (Liu et al., 2020, J. Phys.: Condens. Matter 32, 015502). In our tests it is 0.7 eV too wide in TiO₂, whose shell is empty, and in LiCoO₂, whose cobalt has no moment, it is 6.5 eV where HSE06 gives 4.2.", "As the Fermi level rises through the gap, the defect's charge goes from +1 to −1, then −2. (+1/−1) lies 2.41 eV above the valence-band top and 2.66 eV below the conduction-band bottom. It takes more than one electron at once, but there the charge 0 lies 0.02 eV higher, so near that a negative U isn't shown. (−1/−2) lies 3.51 eV above the valence-band top and 1.56 eV below the conduction-band bottom.", "Counting from the valence-band top, the study from r²SCAN's energies, in HSE06's gap of 3.9 eV, has (+2/+1) at 0.11 eV; (+1/−1) at 1.43 eV; (−1/−2) at 2.34 eV. That puts (+2/+1) 3.76 eV, (+1/−1) 2.44 eV and (−1/−2) 1.54 eV below HSE06's conduction-band bottom.", "At a charge of −2, it has 4 O at 1.69 to 1.91 Å, where V had 4 O at 1.64 to 1.87 Å. At a charge of −1, with one unpaired electron and 85% of the atoms' spin on one O, it has 6 O at 1.77 to 2.09 Å, where V had 5 O at 1.64 to 2.12 Å. At a charge of +1, with one unpaired electron and 94% of the atoms' spin on two O, it has 6 O at 1.82 to 1.94 Å, where V had 4 O at 1.64 to 1.87 Å, and lies 0.5 Å off the site, and one O atom has moved 1.2 Å off its site, and two O have formed a bond of 1.36 Å.", "At a charge of −2, DD-RSH-CAM leaves a force of 2.0 eV/Å, net of any in the perfect cell, on an atom, so that state might gain up to some tenths of an eV by relaxing.", "The remaining notes are on the crystal's structure and ground state.", "The crystal lies 11 meV per atom above another structure of this formula, one from the Materials Project in space group P-1."], "on_the_method": {"known_error": "This sort of defect wasn't checked systematically, but donors' levels deeper than 0.1 eV were 0.4 eV from measured ones on average, and anion vacancies' 0.2 eV."}}, "run_times": {"this_property": ["Our DFT code, r²SCAN DFPT permittivity and Born charges with their ground state (12 atoms, 120 k-points, further k-points of its own for the field's response): 9 s on 16 vCPUs (AMD EPYC).", "Our DFT code, RPA@r²SCAN dielectric matrix at one q-point with its ground state (12 atoms, 6 k-points, 1,143 empty bands, 150 eV screening cutoff): 22 s on 16 vCPUs (Intel Xeon).", "Our DFT code, DD-RSH-CAM single point (12 atoms, 80 k-points): 48 s on 16 vCPUs (Intel Xeon).", "Our DFT code, DD-RSH-CAM's screened stand-in single point with band energies (12 atoms, 80 k-points, bands at 8 k-points): 83 s on 16 vCPUs (Intel Xeon).", "Our DFT code, r²SCAN single point (12 atoms, 80 k-points): 7 s on 4 vCPUs (Intel Xeon).", "Our DFT code, HSE06 single point with band energies (12 atoms, 80 k-points, bands at 8 k-points): 76 s on 16 vCPUs (Intel Xeon).", "Our DFT code, r²SCAN single point with band energies (12 atoms, 196 k-points, bands at 4 k-points): 13 s on 4 vCPUs (Intel Xeon).", "Our DFT code, r²SCAN DFPT Γ-point phonons, permittivity and Born charges with their ground state (12 atoms, 120 k-points, further k-points of its own for the field's response): 20 s on 16 vCPUs (AMD EPYC).", "pydefect, finite-size charge corrections, 22 runs: 2 to 4 s each on 4 vCPUs, summing to 57 s.", "Its runs, timed or not, include those on the perfect crystal, and the semilocal search for the defect's structures."]}}